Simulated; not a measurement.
{"formula": "Ca3Zn8Ga", "space_group": "R3m", "property": "plasma frequency and Fermi velocity", "method": {"name": "r²SCAN", "program": "The DFT code and BoltzTraP2 26.3.1", "known_error": "In our tests on 28 metals, its plasma frequencies missed the measured ones by 13% in the median and were mostly too high, most of all in the magnets Fe and FeSn, at 1.7 and 2.6 times the measured."}, "notes": ["BoltzTraP2 interpolated the bands from 663 irreducible k-points. The sums over the Fermi surface are at 300 K, without spin–orbit coupling. The plasma frequency is Drude's, unscreened. All electrons are taken to have one mean free path λ, which isn't calculated. Correlations that make electrons heavier are left out."], "values": {"plasma_frequency_eV": 4.41, "rms_fermi_velocity_1e5_m_per_s": 6.26, "resistivity_times_mean_free_path_1e-16_ohm_m2": 16.9, "lowest_plasma_frequency_eV": 4.28, "highest_plasma_frequency_eV": 4.48, "resistivity_times_mean_free_path_along_best_axis_1e-16_ohm_m2": 15.9, "resistivity_times_mean_free_path_along_worst_axis_1e-16_ohm_m2": 19.3}, "structure": {"cell": {"a": 5.42, "c": 26.343}, "sites": [["Ca", "3a", 0, 0, 0], ["Ca", "3a", 0, 0, 0.1266], ["Ca", "3a", 0, 0, 0.5085], ["Zn", "3a", 0, 0, 0.315], ["Zn", "3a", 0, 0, 0.8159], ["Zn", "9b", 0.1659, 0.8341, 0.3977], ["Zn", "9b", 0.1662, 0.8338, 0.8987], ["Ga", "3a", 0, 0, 0.6334]], "relaxed_in": "r²SCAN", "starting_structure": "a calculated one from the Alexandria database"}, "ground_state": {"method": "r²SCAN", "program": "dft", "energy_above_hull_meV_per_atom": 124, "magnetic_order": "none"}, "notes_on_the_results": {"notes": ["The plasma frequency is 4.48 eV in the ab plane and 4.28 along c, with a root mean square of 4.41. On their own k-mesh, these sums have 0.35 states per eV and atom at the Fermi level.", "The resistivity times λ is 15.9 × 10⁻¹⁶ Ω m² in the ab plane and 19.3 along c, with a harmonic mean of 16.9."]}, "run_times": {"this_property": ["r²SCAN single point with band energies (12 atoms, 242 k-points, bands at 48 k-points): 84 s on 4 vCPUs (Intel Xeon).", "r²SCAN single point with band energies, 6 runs (12 atoms, 242 k-points): from 20 s (bands at 98 k-points) to 55 s (bands at 320 k-points) on 16 vCPUs, summing to 3.5 min.", "BoltzTraP2, band interpolation and Boltzmann transport, 4 runs (12 atoms, 8 bands): from 4 s (48 irreducible k-points) to 7 s (663 irreducible k-points) on 4 vCPUs (Intel Xeon), summing to 23 s.", "Together these used 62 vCPU-minutes."]}}